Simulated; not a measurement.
{"formula": "SnGe3", "space_group": "P-4m2", "property": "orbital make-up of the electronic states", "method": {"name": "r²SCAN, with Löwdin's projections of the states", "program": "our DFT code", "known_error": "In our tests on 61 crystals, our DFT code and VASP agreed within 0.05 eV on a centre and 1 point on a share nine times in ten, but another choice of orbitals often changes a share by 10 to 60% of itself, and typically moves a centre by 0.1 eV, or by 0.3 for an early metal's d and 0.7 for a metal's p."}, "notes": ["Our DFT code projects the states on free atoms' orbitals, made orthogonal by Löwdin's method, and our own script averages over energy, so counts and shares are approximate.", "A shell's centre is the mean energy of the middle 80% of its filled states, over all its element's atoms, and its marks are the means around their 10% and 90% points. Its count includes its share of the bonds, so a formally empty shell has one too.", "Energies are from the Fermi level, and states are counted down to −17 eV. A shell may have gaps between its marks, so its centre is a mean and needn't be a level. Weight in a distant band can pull a mark far out, and the centre too.", "Densities of states are of both spins, and are converged to about 5%, except beside narrow peaks and in dips. Those at the Fermi level are averaged over about 0.1 eV, so beside a steep edge they take in its tail.", "The rest of the states lies in shells that aren't named, such as most elements' outer s, or in no orbital, as between the atoms.", "These states are calculated without spin–orbit coupling, which would split Sn 5p.", "The remaining notes are on the crystal's structure and ground state.", "r²SCAN puts grey tin, the reference for Sn, about 0.1 eV per atom too far below white tin, the metal (against the real difference in Mehl et al., arXiv:2010.07168). So a metal's formation energy can be about 0.1 eV too high for each Sn atom, as our fit to measured intermetallics also finds, with a wide scatter. That changes its energy above the hull only where elemental Sn is a competing phase."], "caution": "The crystal's structure or ground state is in some doubt; see the notes after the results.", "values": {"filled_shells": {"Sn 5s": {"electrons_per_atom": 1.3, "centre_eV": -8.02, "lower_mark_eV": -11.1, "upper_mark_eV": -4.4}, "Sn 5p": {"electrons_per_atom": 2.5, "centre_eV": -3.54, "lower_mark_eV": -9.3, "upper_mark_eV": -1.2}, "Ge 4s": {"electrons_per_atom": 1.3, "centre_eV": -9.23, "lower_mark_eV": -11.7, "upper_mark_eV": -5.1}, "Ge 4p": {"electrons_per_atom": 2.7, "centre_eV": -3.61, "lower_mark_eV": -8.7, "upper_mark_eV": -1.4}}, "states_at_the_fermi_level_per_eV_per_atom": 0.024, "mean_states_per_eV_per_atom_in_ranges_from_the_fermi_level": {"−1.5 to 0 eV": 0.23, "−0.3 to 0 eV": 0.04, "0 to 0.3 eV": 0.014, "0 to 1.5 eV": 0.21}, "shares_at_the_fermi_level_percent": {"Ge 4p": 60, "Sn 5p": 21, "Ge 4s": 17, "the rest": 2}, "states_at_the_fermi_level_per_eV_per_atom_of_its_element": {"Sn 5s": 0.0, "Sn 5p": 0.02, "Ge 4s": 0.005, "Ge 4p": 0.019}}, "structure": {"cell": {"a": 4.17, "c": 5.929}, "sites": [["Sn", "1a", 0, 0, 0], ["Ge", "1c", 0.5, 0.5, 0.5], ["Ge", "2g", 0, 0.5, 0.2675]], "relaxed_in": "r²SCAN", "starting_structure": "an ordered model of a disordered alloy, made by putting other elements into a structure from the Materials Project or the Crystallography Open Database and relaxing it with the learned potential PET-OMat"}, "ground_state": {"method": "r²SCAN", "program": "our DFT code", "energy_above_hull_meV_per_atom": 48, "magnetic_order": "none"}, "notes_on_the_results": {"notes": ["Within 1.5 eV of the Fermi level the density of states, per eV and atom and averaged over about 0.1 eV, is highest (0.61) at the upper end of that range. Within 1.5 eV of the Fermi level it is lowest (0.010) at +0.05 eV.", "The remaining notes are on the crystal's structure and ground state.", "The ground state's bands, in r²SCAN, touch or overlap only slightly, and that functional can close a real gap."]}, "run_times": {"this_property": ["Our DFT code, r²SCAN single point with density of states (4 atoms, 486 k-points, 2,816-point k-mesh for the density of states): 30 s on 4 vCPUs (AMD EPYC)."]}}